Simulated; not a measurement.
{"series": "XPS shifts: perfect cells of amorphous In–Ga oxides", "what_changes": "Ga's share of the cations, and the rate of cooling where the members' names differ in it", "about": "These values are gathered from the members' own records, and the series may have further members that aren't given here. A pair of members is compared in the methods that have both. The methods disagree on it if two put it in opposite orders, each by more than any stated margin, and it's otherwise too close to tell if one is within that margin. Signs are counted likewise. A percentage is null where the mean size is within the margin. Agreement between methods doesn't show that they're right.", "quantities": [{"quantity": "the standard deviation over a film of the In 3d shift of an atom drawn at random, with the hole, in eV", "methods_and_checks": ["Plane-wave PAW DFT in VASP 6.6.1, with the potentials In_d, Ga_d_GW, Zn, O and H, at 450 eV, in a periodic amorphous cell of about 72 metal atoms, made self-consistent at the one k-point (¼, ¼, ¼). Each run begins with a rough one in PBEsol, which in a charged cell gives a BRMIX warning, as it starts from neutral atoms. Every run is a single point at a structure that r²SCAN relaxed in our DFT code, in a cell that a learned potential had quenched. r²SCAN and LAK are meta-GGAs, and HSE06 is a screened hybrid. A shift is a core electron's binding energy, as XPS sees it, less its element's mean in the perfect cell. An initial-state shift has no hole, and is that of the depth of r²SCAN's 1s level, for the metals too. A shift with the hole comes from the cost in total energy of taking an electron from one atom's O 1s, In 3d, Ga 2p or Zn 2p shell and out of the cell, while the valence electrons relax, without spin, and the atoms and the other core electrons are held. That cost less the 1s level's depth is set against its mean over eight O, or two atoms of that metal, drawn at random from the perfect cell, and the difference is added to the initial-state shift. So a cell's drawn atoms of one element have the same mean shift in every method, and the methods' agreement on the metals is partly by construction. The crystals were relaxed in r²SCAN in VASP, and then run likewise. In, Ga and Zn count as bonded to O within 2.65, 2.35 and 2.5 Å, and to H within 2.45, 2.2 and 2.25, and H to O within 1.3. An initial-state shift can have the wrong sign beside a defect: in our first 450 or so defects, r²SCAN's hole added 0.4 to 1.0 eV at a hydroxyl, and took 0.3 to 1.0 eV from a metal with trapped electrons, 0.2 ± 0.1 from a hydride's metal and 0.1 ± 0.2 from an O beside a vacancy. Beside a charged defect that was alone, with no free carriers, the shifts would be roughly 0.2 eV higher for each positive charge and lower for each negative one, which can be 100% of them, and that isn't added. The few drawn atoms leave the zero of the shifts with a hole unsure by about 0.04 eV, or 8% of a shift of 0.5 eV. In five defects' cells, a cutoff of 600 eV or four k-points moved r²SCAN's shifts by at most 0.01 eV, or 2% of their mean size. Between gases, such shifts were within about 5% of those of PySCF with all electrons, though each metal had only two or three gases. No larger cell was tried, and no second code has repeated a film. Against hydroxyls' measured O 1s shifts in eight crystalline hydroxides and oxyhydroxides, r²SCAN's were 14% (0.16 eV) off on average, mostly too small, which passes our bar of 25%. LAK's and HSE06's were 12% off. In amorphous InGaZnO₄, ZnGa₂O₄ and ZnAl₂O₄, seven separations of O 1s from a metal's line, less the same in that metal's own oxide, were 92% (0.23 eV) off in r²SCAN, which misses that bar, though the sources themselves scatter by 0.1 to 0.3 eV. The shifts of metal–metal bonds in GaSe and InSe had the right sign and were 33% too small, but are too few for a test. No shift at a vacancy or a hydride was checked. The methods share their atoms, so they can agree on a difference that is only the sample's scatter."], "members": [{"member": "In:Ga:Zn = 1:0:0, cooled at 30 K/ps", "note": "Over 14 values, with a standard error of about 0.03.", "r²SCAN": 0.18, "LAK": 0.18, "HSE06": 0.19}, {"member": "In:Ga:Zn = 3:1:0, cooled at 10 K/ps", "note": "Over 16 values, with a standard error of about 0.04.", "r²SCAN": 0.22, "LAK": 0.23, "HSE06": 0.23}, {"member": "In:Ga:Zn = 2:1:0, cooled at 10 K/ps", "note": "Over 16 values, with a standard error of about 0.05.", "r²SCAN": 0.28, "LAK": 0.28, "HSE06": 0.28}, {"member": "In:Ga:Zn = 1:1:0, cooled at 10 K/ps", "note": "Over 16 values, with a standard error of about 0.05.", "r²SCAN": 0.28, "LAK": 0.29, "HSE06": 0.28}, {"member": "In:Ga:Zn = 1:2:0, cooled at 10 K/ps", "note": "Over 16 values, with a standard error of about 0.05.", "r²SCAN": 0.26, "LAK": 0.27, "HSE06": 0.27}, {"member": "In:Ga:Zn = 1:5:0, cooled at 10 K/ps", "note": "Over 16 values, with a standard error of about 0.05.", "r²SCAN": 0.25, "LAK": 0.26, "HSE06": 0.26}], "agreement": {"margin": 0.07, "all methods": {"on_each_member's_sign": {"agree": 6, "disagree": 0}, "on_each_pair's_order": {"agree": 3, "disagree": 0, "too_close_to_tell": 12}}, "LAK against r²SCAN": {"on_each_member's_sign": {"agree": 6, "disagree": 0}, "on_each_pair's_order": {"agree": 3, "disagree": 0, "too_close_to_tell": 12}, "mean_difference": 0.00667, "mean_absolute_difference_as_percent_of_the_mean_size": 2.7, "mean_absolute_difference_in_changes_between_members_as_percent_of_their_mean_size": null}, "HSE06 against r²SCAN": {"on_each_member's_sign": {"agree": 6, "disagree": 0}, "on_each_pair's_order": {"agree": 3, "disagree": 0, "too_close_to_tell": 12}, "mean_difference": 0.00667, "mean_absolute_difference_as_percent_of_the_mean_size": 2.7, "mean_absolute_difference_in_changes_between_members_as_percent_of_their_mean_size": null}}}, {"quantity": "the standard deviation over a film of the O 1s shift of an atom drawn at random, with the hole, in eV", "methods_and_checks": ["Plane-wave PAW DFT in VASP 6.6.1, with the potentials In_d, Ga_d_GW, Zn, O and H, at 450 eV, in a periodic amorphous cell of about 72 metal atoms, made self-consistent at the one k-point (¼, ¼, ¼). Each run begins with a rough one in PBEsol, which in a charged cell gives a BRMIX warning, as it starts from neutral atoms. Every run is a single point at a structure that r²SCAN relaxed in our DFT code, in a cell that a learned potential had quenched. r²SCAN and LAK are meta-GGAs, and HSE06 is a screened hybrid. A shift is a core electron's binding energy, as XPS sees it, less its element's mean in the perfect cell. An initial-state shift has no hole, and is that of the depth of r²SCAN's 1s level, for the metals too. A shift with the hole comes from the cost in total energy of taking an electron from one atom's O 1s, In 3d, Ga 2p or Zn 2p shell and out of the cell, while the valence electrons relax, without spin, and the atoms and the other core electrons are held. That cost less the 1s level's depth is set against its mean over eight O, or two atoms of that metal, drawn at random from the perfect cell, and the difference is added to the initial-state shift. So a cell's drawn atoms of one element have the same mean shift in every method, and the methods' agreement on the metals is partly by construction. The crystals were relaxed in r²SCAN in VASP, and then run likewise. In, Ga and Zn count as bonded to O within 2.65, 2.35 and 2.5 Å, and to H within 2.45, 2.2 and 2.25, and H to O within 1.3. An initial-state shift can have the wrong sign beside a defect: in our first 450 or so defects, r²SCAN's hole added 0.4 to 1.0 eV at a hydroxyl, and took 0.3 to 1.0 eV from a metal with trapped electrons, 0.2 ± 0.1 from a hydride's metal and 0.1 ± 0.2 from an O beside a vacancy. Beside a charged defect that was alone, with no free carriers, the shifts would be roughly 0.2 eV higher for each positive charge and lower for each negative one, which can be 100% of them, and that isn't added. The few drawn atoms leave the zero of the shifts with a hole unsure by about 0.04 eV, or 8% of a shift of 0.5 eV. In five defects' cells, a cutoff of 600 eV or four k-points moved r²SCAN's shifts by at most 0.01 eV, or 2% of their mean size. Between gases, such shifts were within about 5% of those of PySCF with all electrons, though each metal had only two or three gases. No larger cell was tried, and no second code has repeated a film. Against hydroxyls' measured O 1s shifts in eight crystalline hydroxides and oxyhydroxides, r²SCAN's were 14% (0.16 eV) off on average, mostly too small, which passes our bar of 25%. LAK's and HSE06's were 12% off. In amorphous InGaZnO₄, ZnGa₂O₄ and ZnAl₂O₄, seven separations of O 1s from a metal's line, less the same in that metal's own oxide, were 92% (0.23 eV) off in r²SCAN, which misses that bar, though the sources themselves scatter by 0.1 to 0.3 eV. The shifts of metal–metal bonds in GaSe and InSe had the right sign and were 33% too small, but are too few for a test. No shift at a vacancy or a hydride was checked. The methods share their atoms, so they can agree on a difference that is only the sample's scatter."], "members": [{"member": "In:Ga:Zn = 1:0:0, cooled at 30 K/ps", "note": "Over 56 values, with a standard error of about 0.03.", "r²SCAN": 0.34, "LAK": 0.34, "HSE06": 0.35}, {"member": "In:Ga:Zn = 3:1:0, cooled at 10 K/ps", "note": "Over 64 values, with a standard error of about 0.03.", "r²SCAN": 0.37, "LAK": 0.38, "HSE06": 0.38}, {"member": "In:Ga:Zn = 2:1:0, cooled at 10 K/ps", "note": "Over 64 values, with a standard error of about 0.04.", "r²SCAN": 0.41, "LAK": 0.42, "HSE06": 0.42}, {"member": "In:Ga:Zn = 1:1:0, cooled at 10 K/ps", "note": "Over 64 values, with a standard error of about 0.04.", "r²SCAN": 0.45, "LAK": 0.45, "HSE06": 0.46}, {"member": "In:Ga:Zn = 1:2:0, cooled at 10 K/ps", "note": "Over 64 values, with a standard error of about 0.04.", "r²SCAN": 0.44, "LAK": 0.45, "HSE06": 0.45}, {"member": "In:Ga:Zn = 1:5:0, cooled at 10 K/ps", "note": "Over 64 values, with a standard error of about 0.03.", "r²SCAN": 0.37, "LAK": 0.38, "HSE06": 0.38}, {"member": "In:Ga:Zn = 0:1:0, cooled at 10 K/ps", "note": "Over 64 values, with a standard error of about 0.04.", "r²SCAN": 0.48, "LAK": 0.49, "HSE06": 0.5}], "agreement": {"margin": 0.06, "all methods": {"on_each_member's_sign": {"agree": 7, "disagree": 0}, "on_each_pair's_order": {"agree": 11, "disagree": 0, "too_close_to_tell": 10}}, "LAK against r²SCAN": {"on_each_member's_sign": {"agree": 7, "disagree": 0}, "on_each_pair's_order": {"agree": 11, "disagree": 0, "too_close_to_tell": 10}, "mean_difference": 0.00714, "mean_absolute_difference_as_percent_of_the_mean_size": 1.7, "mean_absolute_difference_in_changes_between_members_as_percent_of_their_mean_size": 7.7}, "HSE06 against r²SCAN": {"on_each_member's_sign": {"agree": 7, "disagree": 0}, "on_each_pair's_order": {"agree": 11, "disagree": 0, "too_close_to_tell": 10}, "mean_difference": 0.0114, "mean_absolute_difference_as_percent_of_the_mean_size": 2.8, "mean_absolute_difference_in_changes_between_members_as_percent_of_their_mean_size": 4.6}}}, {"quantity": "the mean over a film of the binding energy of O 1s less In 3d's, less the same in crystalline In₂O₃, in eV", "methods_and_checks": ["Plane-wave PAW DFT in VASP 6.6.1, with the potentials In_d, Ga_d_GW, Zn, O and H, at 450 eV, in a periodic amorphous cell of about 72 metal atoms, made self-consistent at the one k-point (¼, ¼, ¼). Each run begins with a rough one in PBEsol, which in a charged cell gives a BRMIX warning, as it starts from neutral atoms. Every run is a single point at a structure that r²SCAN relaxed in our DFT code, in a cell that a learned potential had quenched. r²SCAN and LAK are meta-GGAs, and HSE06 is a screened hybrid. A shift is a core electron's binding energy, as XPS sees it, less its element's mean in the perfect cell. An initial-state shift has no hole, and is that of the depth of r²SCAN's 1s level, for the metals too. A shift with the hole comes from the cost in total energy of taking an electron from one atom's O 1s, In 3d, Ga 2p or Zn 2p shell and out of the cell, while the valence electrons relax, without spin, and the atoms and the other core electrons are held. That cost less the 1s level's depth is set against its mean over eight O, or two atoms of that metal, drawn at random from the perfect cell, and the difference is added to the initial-state shift. So a cell's drawn atoms of one element have the same mean shift in every method, and the methods' agreement on the metals is partly by construction. The crystals were relaxed in r²SCAN in VASP, and then run likewise. In, Ga and Zn count as bonded to O within 2.65, 2.35 and 2.5 Å, and to H within 2.45, 2.2 and 2.25, and H to O within 1.3. An initial-state shift can have the wrong sign beside a defect: in our first 450 or so defects, r²SCAN's hole added 0.4 to 1.0 eV at a hydroxyl, and took 0.3 to 1.0 eV from a metal with trapped electrons, 0.2 ± 0.1 from a hydride's metal and 0.1 ± 0.2 from an O beside a vacancy. Beside a charged defect that was alone, with no free carriers, the shifts would be roughly 0.2 eV higher for each positive charge and lower for each negative one, which can be 100% of them, and that isn't added. The few drawn atoms leave the zero of the shifts with a hole unsure by about 0.04 eV, or 8% of a shift of 0.5 eV. In five defects' cells, a cutoff of 600 eV or four k-points moved r²SCAN's shifts by at most 0.01 eV, or 2% of their mean size. Between gases, such shifts were within about 5% of those of PySCF with all electrons, though each metal had only two or three gases. No larger cell was tried, and no second code has repeated a film. Against hydroxyls' measured O 1s shifts in eight crystalline hydroxides and oxyhydroxides, r²SCAN's were 14% (0.16 eV) off on average, mostly too small, which passes our bar of 25%. LAK's and HSE06's were 12% off. In amorphous InGaZnO₄, ZnGa₂O₄ and ZnAl₂O₄, seven separations of O 1s from a metal's line, less the same in that metal's own oxide, were 92% (0.23 eV) off in r²SCAN, which misses that bar, though the sources themselves scatter by 0.1 to 0.3 eV. The shifts of metal–metal bonds in GaSe and InSe had the right sign and were 33% too small, but are too few for a test. No shift at a vacancy or a hydride was checked. The methods share their atoms, so they can agree on a difference that is only the sample's scatter."], "members": [{"member": "In:Ga:Zn = 1:0:0, cooled at 30 K/ps", "note": "Over 7 values, with a standard error of about 0.01.", "r²SCAN": -0.12, "LAK": -0.12, "HSE06": -0.13}, {"member": "In:Ga:Zn = 3:1:0, cooled at 10 K/ps", "note": "Over 8 values, with a standard error of about 0.01.", "r²SCAN": -0.03, "LAK": -0.02, "HSE06": -0.04}, {"member": "In:Ga:Zn = 2:1:0, cooled at 10 K/ps", "note": "Over 8 values, with a standard error of about 0.02.", "r²SCAN": -0.02, "LAK": -0.01, "HSE06": -0.03}, {"member": "In:Ga:Zn = 1:1:0, cooled at 10 K/ps", "note": "Over 8 values, with a standard error of about 0.02.", "r²SCAN": 0.09, "LAK": 0.1, "HSE06": 0.08}, {"member": "In:Ga:Zn = 1:2:0, cooled at 10 K/ps", "note": "Over 8 values, with a standard error of about 0.03.", "r²SCAN": 0.2, "LAK": 0.21, "HSE06": 0.19}, {"member": "In:Ga:Zn = 1:5:0, cooled at 10 K/ps", "note": "Over 8 values, with a standard error of about 0.04.", "r²SCAN": 0.28, "LAK": 0.29, "HSE06": 0.26}], "agreement": {"margin": 0.05, "all methods": {"on_each_member's_sign": {"agree": 4, "disagree": 0, "too_close_to_tell": 2}, "on_each_pair's_order": {"agree": 14, "disagree": 0, "too_close_to_tell": 1}}, "LAK against r²SCAN": {"on_each_member's_sign": {"agree": 4, "disagree": 0, "too_close_to_tell": 2}, "on_each_pair's_order": {"agree": 14, "disagree": 0, "too_close_to_tell": 1}, "mean_difference": 0.00833, "mean_absolute_difference_as_percent_of_the_mean_size": 6.8, "mean_absolute_difference_in_changes_between_members_as_percent_of_their_mean_size": 1.8}, "HSE06 against r²SCAN": {"on_each_member's_sign": {"agree": 4, "disagree": 0, "too_close_to_tell": 2}, "on_each_pair's_order": {"agree": 14, "disagree": 0, "too_close_to_tell": 1}, "mean_difference": -0.0117, "mean_absolute_difference_as_percent_of_the_mean_size": 9.5, "mean_absolute_difference_in_changes_between_members_as_percent_of_their_mean_size": 1.8}}}, {"quantity": "the standard deviation over a film of the Ga 2p shift of an atom drawn at random, with the hole, in eV", "methods_and_checks": ["Plane-wave PAW DFT in VASP 6.6.1, with the potentials In_d, Ga_d_GW, Zn, O and H, at 450 eV, in a periodic amorphous cell of about 72 metal atoms, made self-consistent at the one k-point (¼, ¼, ¼). Each run begins with a rough one in PBEsol, which in a charged cell gives a BRMIX warning, as it starts from neutral atoms. Every run is a single point at a structure that r²SCAN relaxed in our DFT code, in a cell that a learned potential had quenched. r²SCAN and LAK are meta-GGAs, and HSE06 is a screened hybrid. A shift is a core electron's binding energy, as XPS sees it, less its element's mean in the perfect cell. An initial-state shift has no hole, and is that of the depth of r²SCAN's 1s level, for the metals too. A shift with the hole comes from the cost in total energy of taking an electron from one atom's O 1s, In 3d, Ga 2p or Zn 2p shell and out of the cell, while the valence electrons relax, without spin, and the atoms and the other core electrons are held. That cost less the 1s level's depth is set against its mean over eight O, or two atoms of that metal, drawn at random from the perfect cell, and the difference is added to the initial-state shift. So a cell's drawn atoms of one element have the same mean shift in every method, and the methods' agreement on the metals is partly by construction. The crystals were relaxed in r²SCAN in VASP, and then run likewise. In, Ga and Zn count as bonded to O within 2.65, 2.35 and 2.5 Å, and to H within 2.45, 2.2 and 2.25, and H to O within 1.3. An initial-state shift can have the wrong sign beside a defect: in our first 450 or so defects, r²SCAN's hole added 0.4 to 1.0 eV at a hydroxyl, and took 0.3 to 1.0 eV from a metal with trapped electrons, 0.2 ± 0.1 from a hydride's metal and 0.1 ± 0.2 from an O beside a vacancy. Beside a charged defect that was alone, with no free carriers, the shifts would be roughly 0.2 eV higher for each positive charge and lower for each negative one, which can be 100% of them, and that isn't added. The few drawn atoms leave the zero of the shifts with a hole unsure by about 0.04 eV, or 8% of a shift of 0.5 eV. In five defects' cells, a cutoff of 600 eV or four k-points moved r²SCAN's shifts by at most 0.01 eV, or 2% of their mean size. Between gases, such shifts were within about 5% of those of PySCF with all electrons, though each metal had only two or three gases. No larger cell was tried, and no second code has repeated a film. Against hydroxyls' measured O 1s shifts in eight crystalline hydroxides and oxyhydroxides, r²SCAN's were 14% (0.16 eV) off on average, mostly too small, which passes our bar of 25%. LAK's and HSE06's were 12% off. In amorphous InGaZnO₄, ZnGa₂O₄ and ZnAl₂O₄, seven separations of O 1s from a metal's line, less the same in that metal's own oxide, were 92% (0.23 eV) off in r²SCAN, which misses that bar, though the sources themselves scatter by 0.1 to 0.3 eV. The shifts of metal–metal bonds in GaSe and InSe had the right sign and were 33% too small, but are too few for a test. No shift at a vacancy or a hydride was checked. The methods share their atoms, so they can agree on a difference that is only the sample's scatter."], "members": [{"member": "In:Ga:Zn = 3:1:0, cooled at 10 K/ps", "note": "Over 16 values, with a standard error of about 0.04.", "r²SCAN": 0.23, "LAK": 0.23, "HSE06": 0.23}, {"member": "In:Ga:Zn = 2:1:0, cooled at 10 K/ps", "note": "Over 16 values, with a standard error of about 0.05.", "r²SCAN": 0.28, "LAK": 0.28, "HSE06": 0.29}, {"member": "In:Ga:Zn = 1:1:0, cooled at 10 K/ps", "note": "Over 16 values, with a standard error of about 0.04.", "r²SCAN": 0.22, "LAK": 0.22, "HSE06": 0.22}, {"member": "In:Ga:Zn = 1:2:0, cooled at 10 K/ps", "note": "Over 16 values, with a standard error of about 0.04.", "r²SCAN": 0.25, "LAK": 0.25, "HSE06": 0.25}, {"member": "In:Ga:Zn = 1:5:0, cooled at 10 K/ps", "note": "Over 16 values, with a standard error of about 0.04.", "r²SCAN": 0.22, "LAK": 0.22, "HSE06": 0.22}, {"member": "In:Ga:Zn = 0:1:0, cooled at 10 K/ps", "note": "Over 16 values, with a standard error of about 0.03.", "r²SCAN": 0.2, "LAK": 0.19, "HSE06": 0.2}], "agreement": {"margin": 0.07, "all methods": {"on_each_member's_sign": {"agree": 6, "disagree": 0}, "on_each_pair's_order": {"agree": 1, "disagree": 0, "too_close_to_tell": 14}}, "LAK against r²SCAN": {"on_each_member's_sign": {"agree": 6, "disagree": 0}, "on_each_pair's_order": {"agree": 1, "disagree": 0, "too_close_to_tell": 14}, "mean_difference": -0.00167, "mean_absolute_difference_as_percent_of_the_mean_size": 0.7, "mean_absolute_difference_in_changes_between_members_as_percent_of_their_mean_size": null}, "HSE06 against r²SCAN": {"on_each_member's_sign": {"agree": 6, "disagree": 0}, "on_each_pair's_order": {"agree": 1, "disagree": 0, "too_close_to_tell": 14}, "mean_difference": 0.00167, "mean_absolute_difference_as_percent_of_the_mean_size": 0.7, "mean_absolute_difference_in_changes_between_members_as_percent_of_their_mean_size": null}}}, {"quantity": "the mean over a film of the binding energy of O 1s less Ga 2p's, less the same in crystalline β-Ga₂O₃, in eV", "methods_and_checks": ["Plane-wave PAW DFT in VASP 6.6.1, with the potentials In_d, Ga_d_GW, Zn, O and H, at 450 eV, in a periodic amorphous cell of about 72 metal atoms, made self-consistent at the one k-point (¼, ¼, ¼). Each run begins with a rough one in PBEsol, which in a charged cell gives a BRMIX warning, as it starts from neutral atoms. Every run is a single point at a structure that r²SCAN relaxed in our DFT code, in a cell that a learned potential had quenched. r²SCAN and LAK are meta-GGAs, and HSE06 is a screened hybrid. A shift is a core electron's binding energy, as XPS sees it, less its element's mean in the perfect cell. An initial-state shift has no hole, and is that of the depth of r²SCAN's 1s level, for the metals too. A shift with the hole comes from the cost in total energy of taking an electron from one atom's O 1s, In 3d, Ga 2p or Zn 2p shell and out of the cell, while the valence electrons relax, without spin, and the atoms and the other core electrons are held. That cost less the 1s level's depth is set against its mean over eight O, or two atoms of that metal, drawn at random from the perfect cell, and the difference is added to the initial-state shift. So a cell's drawn atoms of one element have the same mean shift in every method, and the methods' agreement on the metals is partly by construction. The crystals were relaxed in r²SCAN in VASP, and then run likewise. In, Ga and Zn count as bonded to O within 2.65, 2.35 and 2.5 Å, and to H within 2.45, 2.2 and 2.25, and H to O within 1.3. An initial-state shift can have the wrong sign beside a defect: in our first 450 or so defects, r²SCAN's hole added 0.4 to 1.0 eV at a hydroxyl, and took 0.3 to 1.0 eV from a metal with trapped electrons, 0.2 ± 0.1 from a hydride's metal and 0.1 ± 0.2 from an O beside a vacancy. Beside a charged defect that was alone, with no free carriers, the shifts would be roughly 0.2 eV higher for each positive charge and lower for each negative one, which can be 100% of them, and that isn't added. The few drawn atoms leave the zero of the shifts with a hole unsure by about 0.04 eV, or 8% of a shift of 0.5 eV. In five defects' cells, a cutoff of 600 eV or four k-points moved r²SCAN's shifts by at most 0.01 eV, or 2% of their mean size. Between gases, such shifts were within about 5% of those of PySCF with all electrons, though each metal had only two or three gases. No larger cell was tried, and no second code has repeated a film. Against hydroxyls' measured O 1s shifts in eight crystalline hydroxides and oxyhydroxides, r²SCAN's were 14% (0.16 eV) off on average, mostly too small, which passes our bar of 25%. LAK's and HSE06's were 12% off. In amorphous InGaZnO₄, ZnGa₂O₄ and ZnAl₂O₄, seven separations of O 1s from a metal's line, less the same in that metal's own oxide, were 92% (0.23 eV) off in r²SCAN, which misses that bar, though the sources themselves scatter by 0.1 to 0.3 eV. The shifts of metal–metal bonds in GaSe and InSe had the right sign and were 33% too small, but are too few for a test. No shift at a vacancy or a hydride was checked. The methods share their atoms, so they can agree on a difference that is only the sample's scatter."], "members": [{"member": "In:Ga:Zn = 3:1:0, cooled at 10 K/ps", "note": "Over 8 values, with a standard error of about 0.02.", "r²SCAN": -0.43, "LAK": -0.4, "HSE06": -0.41}, {"member": "In:Ga:Zn = 2:1:0, cooled at 10 K/ps", "note": "Over 8 values, with a standard error of about 0.02.", "r²SCAN": -0.43, "LAK": -0.42, "HSE06": -0.42}, {"member": "In:Ga:Zn = 1:1:0, cooled at 10 K/ps", "note": "Over 8 values, with a standard error of about 0.03.", "r²SCAN": -0.31, "LAK": -0.3, "HSE06": -0.3}, {"member": "In:Ga:Zn = 1:2:0, cooled at 10 K/ps", "note": "Over 8 values, with a standard error of about 0.03.", "r²SCAN": -0.24, "LAK": -0.22, "HSE06": -0.23}, {"member": "In:Ga:Zn = 1:5:0, cooled at 10 K/ps", "note": "Over 8 values, with a standard error of about 0.01.", "r²SCAN": -0.15, "LAK": -0.13, "HSE06": -0.15}, {"member": "In:Ga:Zn = 0:1:0, cooled at 10 K/ps", "note": "Over 8 values, with a standard error of about 0.01.", "r²SCAN": -0.09, "LAK": -0.08, "HSE06": -0.09}], "agreement": {"margin": 0.04, "all methods": {"on_each_member's_sign": {"agree": 6, "disagree": 0}, "on_each_pair's_order": {"agree": 14, "disagree": 0, "too_close_to_tell": 1}}, "LAK against r²SCAN": {"on_each_member's_sign": {"agree": 6, "disagree": 0}, "on_each_pair's_order": {"agree": 14, "disagree": 0, "too_close_to_tell": 1}, "mean_difference": 0.0167, "mean_absolute_difference_as_percent_of_the_mean_size": 6.1, "mean_absolute_difference_in_changes_between_members_as_percent_of_their_mean_size": 5.4}, "HSE06 against r²SCAN": {"on_each_member's_sign": {"agree": 6, "disagree": 0}, "on_each_pair's_order": {"agree": 14, "disagree": 0, "too_close_to_tell": 1}, "mean_difference": 0.00833, "mean_absolute_difference_as_percent_of_the_mean_size": 3.0, "mean_absolute_difference_in_changes_between_members_as_percent_of_their_mean_size": 5.0}}}]}